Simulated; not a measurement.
{"molecule": "SeO2", "what": "The cross section and rate for the ionisation of selenium dioxide by electrons, with its polarisability, in the gas", "formula": "O2Se", "about": "Each species is calculated as one molecule in vacuum, in its lowest form found. Molecules are chosen to fill series, and some have never been made.", "series": ["The ions of MO2, in the gas", "The ions of SeOₙ, in the gas", "The ions of SeO2Fₙ, in the gas", "The ions of SeO2Clₙ, in the gas", "The ions of SeO2Brₙ, in the gas", "The ions of SeO2(OH)ₙ, in the gas"], "method": {"structure": "The lowest form found of the neutral, a singlet, from starts that the learned potential OrbMol-v2 proposed. It was relaxed in ωB97X-D3(BJ), in PySCF.", "cross_section": "The binary-encounter-Bethe (BEB) model of Kim and Rudd (Phys. Rev. A 50, 3954), a formula with no fitted constant, on the binding and kinetic energies of Hartree–Fock orbitals from PySCF 2.15.1. Those are in def2-TZVP. The level with the largest share (68%) of the orbital that ωB97X-D3(BJ)'s ion lacks is moved to ωB97M-V's vertical ionisation energy, as is any that lies above that, and the others keep Hartree–Fock's energies, which are often too deep. The rates depend strongly on those levels, so they're rougher than the peak. It's the total over all the ions that a collision gives, but leaves out excitation followed by autoionisation. Orbitals of like energies are listed together. Atoms beyond Ne have that basis uncontracted, and SBKJC core potentials, after Huo and Kim (Chem. Phys. Lett. 319, 576). Ionisation from those cores is left out.", "on_G₀W₀'s_levels": "The same sum, on ωB97X-D3(BJ)'s orbitals in that basis, with their binding energies from PySCF's G₀W₀ (density-fitted, by analytic continuation), and with no level moved. Each estimates a band of the photoelectron spectrum, without spin–orbit coupling, though beyond about 20 eV a real band often breaks up into satellites. Levels that DFT puts deeper than 40 eV only keep DFT's energies, and are marked so. A level's make-up is Löwdin's, in the free atoms' orbitals.", "dipole_and_polarisability": "ωB97M-V without its VV10 term, in PySCF, with all electrons in x2c-TZVPPall and diffuse functions. The polarisability is the electronic part alone, from the dipole in small static fields."}, "checks_against_measurements": ["On 13 measured peak cross sections of main-group molecules (etchants, CO2 and halides of Si, Ga, Ge and Sn), BEB on Hartree–Fock's levels is off by a mean of 1.54 Å² (20.6%), and it misses the limits that were set beforehand (20% in values, 50% in their differences, and 85% of those with the right sign). Its mean signed error is -9.8%, and its largest is 3.71 Å². Its differences between related molecules are 38% off, and 10 of the 11 that are clearly not zero have the right sign. On those 13, BEB on G₀W₀'s levels is off by 22.7%, and misses the limits too. On 7 more (alcohols, oxides of nitrogen and C2H2), which are too few to judge, the two are off by 12.5% and 20.6%, or 16.1% and 19.5% with a rough value for SiMe4.", "The rates, and the cross sections away from the peak, aren't checked.", "On 240 measured photoelectron bands up to 20 eV, of 50 small closed-shell molecules with no metal (matched in order), G₀W₀ is off by a mean of 0.24 eV (1.6%) and at most 1.0 eV, which passes the limit of 3% that was set beforehand. On 58 measured first bands of closed shells, many with heavy atoms, G₀W₀ is off by a mean of 0.15 eV (1.3%) and at most 0.5 eV, which passes the limit of 3% that was set beforehand. Radicals' aren't checked.", "On 16 measured polarisabilities (of hydrides, halides, three metallocenes and OsO4), ωB97M-V is off by a mean of 0.31 Å³ (3.6%), which passes the limit of 6% that was set beforehand, as do its trends. It had no case like this one, so this counts as unchecked."], "vertical_ionisation_energy_eV": {"ωB97M-V": 11.86, "PBE0-D3(BJ)": 11.76, "r²SCAN-D4": 11.63, "B2GP-PLYP-D3(BJ)": 12.12, "CCSD(T)": 11.96}, "Hartree–Fock_orbitals_[binding_eV,kinetic_eV,electrons]": [[13.0, 54.7, 4, "moved to the ionisation energy"], [13.9, 64.0, 2], [16.2, 37.8, 2], [17.2, 44.0, 2], [17.3, 56.5, 2], [23.7, 44.5, 2], [36.0, 74.3, 2], [38.4, 57.6, 2], [560.7, 794.7, 4]], "BEB_cross_section_Å²": {"12 eV": 0.0172, "15 eV": 0.448, "20 eV": 1.51, "30 eV": 3.35, "50 eV": 5.11, "70 eV": 5.7, "100 eV": 5.79, "200 eV": 4.89, "500 eV": 3.01, "1000 eV": 1.86}, "its_peak": {"eV": 90, "Å²": 5.82}, "BEB_rate_coefficient_for_Maxwellian_electrons_m³_per_s": {"kT = 2 eV": {"value": 6e-17, "with_the_methods'_highest_and_lowest_ionisation_energies": [5.3e-17, 6.8e-17]}, "kT = 3 eV": {"value": 6.5e-16, "with_the_methods'_highest_and_lowest_ionisation_energies": [6e-16, 7e-16]}, "kT = 5 eV": {"value": 5.3e-15, "with_the_methods'_highest_and_lowest_ionisation_energies": [5e-15, 5.5e-15]}, "kT = 10 eV": {"value": 3.3e-14, "with_the_methods'_highest_and_lowest_ionisation_energies": [3.2e-14, 3.4e-14]}}, "on_G₀W₀'s_levels": {"G₀W₀_levels_[binding_eV,kinetic_eV,electrons,make-up]": [[11.8, 57.5, 2, "79% O 2p"], [12.2, 62.6, 4, "98% O 2p"], [15.2, 36.6, 2, "53% O 2p, 45% Se 4p"], [15.4, 42.9, 2, "58% O 2p, 32% Se 4p"], [15.6, 58.3, 2, "73% O 2p"], [21.1, 47.5, 2, "41% Se 4s, 31% O 2s"], [30.5, 75.0, 2, "77% O 2s"], [32.7, 53.9, 2, "56% O 2s, 30% Se 4s"], [523.9, 793.9, 4, "100% O 1s", "DFT's"]], "BEB_cross_section_Å²": {"12 eV": 0.00877, "15 eV": 0.497, "20 eV": 1.81, "30 eV": 3.83, "50 eV": 5.74, "70 eV": 6.34, "100 eV": 6.4, "200 eV": 5.37, "500 eV": 3.29, "1000 eV": 2.03}, "its_peak": {"eV": 87, "Å²": 6.44}, "BEB_rate_coefficient_for_Maxwellian_electrons_m³_per_s": {"kT = 2 eV": 7e-17, "kT = 3 eV": 7.7e-16, "kT = 5 eV": 6.2e-15, "kT = 10 eV": 3.8e-14}, "agreement": "Its first level, at 11.85 eV, is within 1% of ωB97M-V's vertical ionisation energy. Its peak is 11% above that on Hartree–Fock's levels, and its rate at kT = 3 eV is 18% above theirs."}, "in_ωB97M-V": {"dipole_moment_D": 2.99, "mean_polarisability_Å³": 4.69}, "atoms_in_ωB97X-D3(BJ)_Å": "Se 0.000 0.000 0.000; O 0.767 0.340 -1.355; O 0.841 -0.915 0.998", "run_times": ["ωB97X-D3(BJ) relaxations of a neutral species, with its vibrations, and its single points in four functionals and with spin–orbit coupling, and its ions at that structure, its Hartree–Fock orbitals and its dipole in small fields, in PySCF (3 atoms): 168 s on 4 vCPUs (AMD EPYC).", "ωB97X-D3(BJ) single points of a neutral and its cation, with the neutral's Hartree–Fock orbitals and G0W0 levels, in PySCF (3 atoms): 22 s on 4 vCPUs (AMD EPYC)."]}